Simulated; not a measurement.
{"formula": "Zr3Co4Ge2Si2", "space_group": "Immm", "property": "relaxed structure and formation energy", "method": {"name": "r²SCAN", "program": "dft", "known_error": "On magnetic metals in our tests, it missed measured formation enthalpies by 0.08 eV per atom and volumes by 2% on average. Its competing phases and elements may have used any of our builds. Put on one zero, their energies agreed within 0.13 meV per atom in nine of ten, but about one magnetic run in fifty ended in another state."}, "notes": ["A learned potential took the relaxation's first steps, and DFT finished it. No distortion of lower symmetry was looked for, except any that an order of spins or orbitals brings, so the crystal may be unstable against one.", "The hull is built from a list of measured and predicted phases of these elements, in the same method. Most of those were relaxed by a learned potential and then loosely by DFT, which in a few left the potential's cell as it was.", "In our tests the cohesive energies of 22 transition metals missed by 0.4 eV per atom on average, and a compound carries its elements' errors in proportion.", "The states at the Fermi level are averaged over about 0.1 eV.", "A label such as Zr1 counts that element's sites, in the structure's order.", "Our list of phases has no other structure of this formula, so none was compared.", "r²SCAN puts the magnetic metals Cr, Fe and Co too low in energy beside many of their compounds, so one that has been made can seem unstable, most of all where that element is among its competing phases. In our tests, the formation energies of CoSb, Co₂P, Zr₂Co, HfCo₂, FeGe, FeSi and Cr₃Si lay about 0.1 to 0.2 eV per atom above measured ones, but those of Pt's alloys with Cr or Fe (CrPt₃, FePt, FePt₃ and Fe₃Pt) lay about as far below.", "r²SCAN can give a metal moments that are too large, or that the real one lacks, and can choose the wrong order."], "caution": "Some of these results are doubtful; see the notes after them.", "structure": {"cell": {"a": 3.844, "b": 6.45, "c": 12.881}, "sites": [["Zr", "2a", 0, 0, 0], ["Zr", "4j", 0.5, 0, 0.37], ["Co", "8l", 0, 0.3028, 0.3202], ["Ge", "4h", 0, 0.2012, 0.5], ["Si", "4i", 0, 0, 0.2162]], "relaxed_in": "r²SCAN", "before_relaxation": {"source": "a calculated one from the Open Quantum Materials Database", "space_group": "Immm", "cell": {"a": 3.803, "b": 6.546, "c": 12.916}, "sites": [["Zr", "2a", 0, 0, 0], ["Zr", "4j", 0.5, 0, 0.3706], ["Co", "8l", 0, 0.3012, 0.3202], ["Ge", "4h", 0, 0.2009, 0.5], ["Si", "4i", 0, 0, 0.2153]]}}, "values": {"formation_energy_eV_per_atom": -0.721, "energy_above_hull_meV_per_atom": 0, "cohesive_energy_eV_per_atom": 5.55, "band_gap_eV": 0.0, "states_at_fermi_level_per_eV_per_atom": 0.41, "unenhanced_sommerfeld_coefficient_mJ_per_K2_per_mol_of_atoms": 0.97, "density_g_per_cm3": 7.39, "volume_Å3_per_atom": 14.52, "magnetic_order": "antiferromagnetic", "kind_of_order_is_decided_in_this_method": true, "net_moment_μB_per_formula_unit": 0.0, "dimensions_of_bonding": 3, "is_polar": false, "nearest_neighbours_Å": {"Co–Si": 2.35, "Co–Ge": 2.41, "Zr–Ge": 2.72, "Zr–Si": 2.76}, "neighbours": {"Zr1": "4 Ge at 2.72 Å, 2 Si at 2.78 Å, 8 Co at 3.27 Å and 4 Zr at 3.63 Å", "Zr2": "2 Si at 2.76 Å, 6 Co (2 at 2.76 and 4 at 2.81 Å), 4 Ge at 2.86 Å and 3 Zr (1 at 3.35 and 2 at 3.63 Å) [2 more Si at 3.41 Å]", "Co": "3 Si (2 at 2.35 and 1 at 2.37 Å), 1 Ge at 2.41 Å, 3 Co (1 at 2.54 and 2 at 2.73 Å) and 5 Zr (1 at 2.76, 2 at 2.81 and 2 at 3.27 Å)", "Ge": "2 Co at 2.41 Å, 1 Ge at 2.60 Å and 6 Zr (2 at 2.72 and 4 at 2.86 Å)", "Si": "6 Co (4 at 2.35 and 2 at 2.37 Å) and 3 Zr (2 at 2.76 and 1 at 2.78 Å)"}, "shortest_distances_of_other_pairs_Å": {"Si–Si": 3.84, "Ge–Si": 3.88}, "lowest_mixture_of_other_formulas": [{"formula": "ZrCoGe", "space_group": "Pnma", "share_of_atoms": 0.545, "formation_energy_eV_per_atom": -0.682, "structure_is_from": "the Materials Project"}, {"formula": "ZrCo2Si2", "space_group": "I4/mmm", "share_of_atoms": 0.455, "formation_energy_eV_per_atom": -0.744, "structure_is_from": "the Materials Project"}], "energy_above_that_mixture_meV_per_atom": -11}, "notes_on_the_results": {"notes": ["The formation energy is relative to ω-Zr (lower in r²SCAN than its usual form), ferromagnetic fcc Co (lower in r²SCAN than its usual form), diamond Ge and diamond Si.", "The relaxed crystal is itself among the listed phases, one from OQMD.", "In its magnetic order, a distortion shifts atoms by up to 0.01 Å, which is averaged out in the structure that is given."]}, "run_times": {"relaxation_and_ground_state": ["The learned potential PET-OMat, first guess at the structure, which DFT may not use (11 atoms): 14 s on 4 vCPUs (AMD EPYC).", "r²SCAN single point, 23 runs: from 15 s (11 atoms, 72 k-points, spin-polarised) to 4.0 min (22 atoms, 384 k-points, spin-polarised) on 4 vCPUs, summing to 27 min.", "r²SCAN single point (22 atoms, 96 k-points, spin-polarised, light settings): 26 s on 16 vCPUs (Intel Xeon Platinum 8488C).", "r²SCAN relaxation, 4 runs (spin-polarised): from 41 s (11 atoms, 240 k-points, 6 steps) to 3.5 min (22 atoms, 112 k-points, 6 steps) on 4 vCPUs, summing to 9.2 min.", "r²SCAN relaxation (22 atoms, 144 k-points, spin-polarised, 5 steps): 35 s on 16 vCPUs (AMD EPYC).", "r²SCAN single point (22 atoms, 96 k-points, spin-polarised, light settings): 5.0 min on 4 vCPUs (Intel Xeon Platinum 8488C).", "r²SCAN single point with band energies (22 atoms, 384 k-points, bands at 232 k-points, spin-polarised): 6 s on one H100 GPU.", "Together these used 3.0 vCPU-hours and 6 s of an H100."]}}